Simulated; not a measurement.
{"formula": "Sr2CoTaO6", "space_group": "Fm-3m", "property": "point defect", "of": {"defect": "interstitial H"}, "method": {"name": "HSE06 supercell at one k-point, with the atoms held where r²SCAN left them after a search in PBEsol, and corrected for its size", "program": "VASP 6.6.1, with our DFT code for the band gap and the permittivities, and pydefect 0.10.1 for the correction"}, "notes": ["Charges from +1 to −1 were calculated, in a supercell of 60 atoms whose images lie 9.5 Å apart. There, at one mean-value k-point, away from Γ, VASP relaxed ten defect structures with PBEsol, and then, with r²SCAN, the best at each charge that the defect held. A relaxation stops, often at its first step in the second functional, once it is predicted to gain under 4 meV more in the first or 8 meV in the second, and that gain is counted. One that runs out of steps may have up to 50 meV left. The size correction (after Kumagai and Oba) uses a static permittivity of 21.", "Only its likeliest places were calculated, so a lower one may have been missed. Only the nearest neighbours are listed, so longer bonds may be left out. The host's Co may turn high-spin beside a defect, which wasn't sought, so lower states may have been missed.", "HSE06 may make the gap of a non-magnetic compound of Co far too wide, as it does pyrite's by over 1 eV, so levels may lie nearer one edge or both than is given.", "The remaining notes are on the crystal's structure and ground state.", "The gap in r²SCAN is typically 20 to 30% too narrow, by our tests."], "caution": "Some of these results are doubtful; see the notes after them.", "structure": {"cell": {"a": 7.765}, "sites": [["Sr", "8c", 0.25, 0.25, 0.25], ["Co", "4a", 0, 0, 0], ["Ta", "4b", 0.5, 0.5, 0.5], ["O", "24e", 0.2461, 0, 0]], "relaxed_in": "r²SCAN", "starting_structure": "a calculated one from the Open Quantum Materials Database"}, "values": {"host_band_gap_eV": 3.98, "stable_charges": [1, 0], "transition_levels": [{"charges": "+1/0", "above_valence_band_eV": 2.75, "below_conduction_band_eV": 1.23}]}, "ground_state": {"method": "r²SCAN", "program": "our DFT code", "energy_above_hull_meV_per_atom": 0, "magnetic_order": "none"}, "notes_on_the_results": {"notes": ["VASP then ran HSE06 on two of the defect's structures and on the perfect cell, with the atoms held. Those are the states that were stable in r²SCAN or might become so, and the hybrid hasn't tested any other charge. The valence-band top is the perfect cell's highest level, moved by r²SCAN's step from its k-point to the true top, and the gap of 4.0 eV is HSE06's by our DFT code. These values leave out spin–orbit coupling, which narrows the ground state's gap by 0.03 eV.", "As the Fermi level rises through the gap, the defect's charge goes from +1 to 0. (+1/0) lies 2.75 eV above the valence-band top and 1.23 eV below the conduction-band bottom. No negative state was found to be stable in the gap.", "Counting from the valence-band top, the study from r²SCAN's energies, in the same gap, has (+1/0) at 2.98 eV.", "At a charge of +1, it has 1 O at 1.02 Å. At a charge of 0, with one unpaired electron and 85% of the atoms' spin on one Co, it has 1 O at 1.00 Å.", "At a charge of 0, HSE06 leaves a force of 1.0 eV/Å, net of any in the perfect cell, on an atom, so that state might gain up to some tenths of an eV by relaxing."], "on_the_method": {"known_error": "This sort of defect wasn't checked systematically, but donors' levels deeper than 0.1 eV were 0.3 eV from measured ones on average, and anion vacancies' 0.5 eV."}}, "run_times": {"this_property": ["Our DFT code, r²SCAN single point (10 atoms, 5×5×5 k-mesh): 5 s on 4 vCPUs (AMD EPYC).", "Our DFT code, HSE06 single point with band energies (10 atoms, 5×5×5 k-mesh, bands at 1 k-point): 11 s on 16 vCPUs (AMD EPYC).", "Our DFT code, r²SCAN single point with band energies (10 atoms, 6×6×6 k-mesh, bands at 4 k-points): 6 s on 4 vCPUs (AMD EPYC).", "Our DFT code, r²SCAN DFPT Γ-point phonons, permittivity and Born charges with their ground state (10 atoms, 5×5×5 k-mesh, further k-points of its own for the field's response): 27 s on 16 vCPUs (AMD EPYC).", "pydefect, finite-size charge corrections, 11 runs: 2 to 4 s each on 4 vCPUs (AMD EPYC), summing to 33 s.", "Its runs, timed or not, include those on the perfect crystal, and the semilocal search for the defect's structures."]}}